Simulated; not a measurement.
{"formula": "CrP4", "space_group": "C2/c", "property": "sound speeds, the Debye temperature, and rough estimates of the thermal conductivity", "method": {"name": "Christoffel's equation for sound, starting from the crystal as relaxed in revPBE", "program": "dft", "run_in": "revPBE", "by_quantity": ["Debye temperature, longitudinal speed of sound, transverse speed of sound: revPBE, from the elastic constants"], "in_general": "The elastic constants, from strained cells in the ground state's own method, give the speeds and the Debye temperature. Cahill's model gives the conductivity of a glass, and Slack's formula a rough one for the crystal, with no scattering calculated and the anharmonicity guessed from Poisson's ratio. In our test on 51 measured crystals, with r²SCAN's elastic constants, Slack's was typically off by a factor of 2.6, either way. The ground state's own program gives the stresses. Our own scripts fit the elastic constants to them, and apply the published formulas."}, "caution": "Some of these results are doubtful; see the notes after them.", "values": {"longitudinal_sound_speed_of_a_polycrystal_in_km/s": 7.67, "shear_sound_speed_of_a_polycrystal_in_km/s": 4.91, "Debye_mean_of_the_sound_speeds_in_km/s": 5.27, "highest_sound_speed_in_any_direction_in_km/s": 9.21, "lowest_sound_speed_in_any_direction_in_km/s": 3.78, "acoustic_impedance_of_a_polycrystal_in_MRayl": 29.4, "Debye_temperature_from_the_elastic_constants_in_K": 633, "least_lattice_thermal_conductivity_at_300_K_by_Cahill's_model_in_W/(m_K)": 1.25, "lattice_thermal_conductivity_at_300_K_by_Slack's_formula_in_W/(m_K)": null}, "structure": {"cell": {"a": 5.221, "b": 10.804, "c": 5.76, "beta": 110.51}, "sites": [["Cr", "4e", 0, 0.0605, 0.25], ["P", "8f", 0.227, 0.281, 0.8093], ["P", "8f", 0.2282, 0.4109, 0.3236]], "relaxed_in": "revPBE", "starting_structure": "a calculated one from the Materials Project"}, "notes_on_the_results": {"notes": ["Sound, from the elastic constants by the DFT code's revPBE: in a polycrystal 7.67 km/s lengthwise and 4.91 in shear, from a bulk modulus of 102 GPa, a shear modulus of 92.4 GPa and a density of 3.84 g/cm³. Its acoustic impedance is 29.4 MRayl.", "The three waves' speeds in km/s are 8.81, 6.14 and 4.49 along a; 8.27, 6.14 and 3.78 along b; 6.57, 4.89 and 4.06 along c. Over all directions they range from 3.78 to 9.21.", "Debye temperature: 633 K, from a mean speed of 5.27 km/s, which is over the single crystal's directions and weights the slowest waves most.", "Cahill's model gives 1.25 W/(m K) at 300 K for the conductivity that its lattice would have as a glass, which is roughly the least that it could have.", "In revPBE it is a metal, whose electrons carry and scatter heat, so Slack's estimate is left out.", "The constants are rough, as the moments change abruptly under strain."], "on_the_method": {"caveats": ["The constants are rough, as the moments change abruptly under strain."]}}, "run_times": {"this_calculation": ["revPBE relaxation in a fixed cell for the elastic constants, 13 runs (10 atoms, 2,028 k-points, spin-polarised): from 3.6 min to 16 min (both of those: 5 steps) on 16 vCPUs, summing to 1.7 h."]}}